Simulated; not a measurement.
{"film": "amorphous InGaZnO₄", "defect": "an oxygen vacancy", "method": "Plane-wave PAW DFT in VASP 6.6.1, with the potentials In_d, Ga_d_GW, Zn, O and H, at 450 eV, in a periodic amorphous cell of about 72 metal atoms, made self-consistent at the one k-point (¼, ¼, ¼). Each run begins with a rough one in PBEsol, which in a charged cell gives a BRMIX warning, as it starts from neutral atoms. Every run is a single point at a structure that r²SCAN relaxed in our DFT code, in a cell that a learned potential had quenched. A defect's structure is a minimum from a search about one site. It needn't be the lowest there, nor its charge the stable one. The cell has one defect for about 100 O, and a uniform background cancels any charge. Its O are matched to the perfect film's by the least movement, which also names any vacant site, and a distance from the defect is from the nearest of that site and its H. r²SCAN and LAK are meta-GGAs, and HSE06 is a screened hybrid. A quadrupole coupling, as NMR sees it, is C_Q = eQV_zz/h, where V_zz is the largest principal value in size of the electric field gradient at the nucleus, with the atoms at rest and no spin. η is that tensor's asymmetry, from 0 to 1, and near 1 the sign of C_Q means little. Q is 2.85783 for ²H, −25.58 for ¹⁷O, 772 for ¹¹⁵In, 107 for ⁷¹Ga and 122 for ⁶⁷Zn, in mb (Pyykkö, Mol. Phys. 116, 1328, 2018), the last good to 8%. The cores are frozen, so their polarisation is left out. The atoms described are any H, any hydroxyl's O, the nearest metal to any H on metal and, where electrons are trapped, the nearby metal or pair of metals whose spheres gain most s electrons in r²SCAN. Beside an H, those must also match the metals that hold the electrons in our DFT code. If that leaves no O or no metal, the most changed one is added, which is that within 4 Å whose 1s level the defect moves most, up or down. In, Ga and Zn count as bonded to O within 2.65, 2.35 and 2.5 Å, and to H within 2.45, 2.2 and 2.25, and H to O within 1.3.", "film's_making": "The film is modelled by 8 cubic, periodic and stoichiometric cells of 168 atoms, with no surface and no hydrogen of their own. A learned potential cooled each from a melt, at 10 K/ps from 1,900 to 700 K, at no pressure. r²SCAN relaxed the cells to zero pressure, though a cube keeps a shear stress of about 1 GPa, and aged them: it put a vacancy (neutral, and +2) or a proton at each O, or a hydride beside each metal atom, relaxed, undid that and relaxed again, and kept any form that was over 0.04 eV lower with no O–O or metal–metal bond. A wider search can still find lower ones. A sputtered or ALD film isn't made so, and its structure may differ.", "known_errors": "Against PySCF's r²SCAN with all electrons in 11 small molecules, the gradients at In, Ga and Zn were on average 10 to 12% too small with the usual potentials, and 2 to 4% with semicore ones, which free the next s and p shells. With either they were about 4% too small at O, and 3% too large at H. In four cells of amorphous InGaZnO₄, semicore potentials raised In's by 10%, Ga's by 9% and Zn's by 4%. No value here is corrected for that. In five defects' cells with the usual potentials, a cutoff of 600 eV or four k-points moved an element's in r²SCAN by under 1% on average. No larger cell was tried, and no second code has repeated a film.", "lab_check": "Against seven measured couplings of Zn, Ga and O in crystalline oxides and hydroxides, r²SCAN's median miss was 20%, which misses our bar of 15%, LAK's 20% and HSE06's 18%. r²SCAN's were 20 to 26% too small at three Ga, 43% at the one Zn, and up to 17% too large at three O. With semicore potentials, which we tried afterwards, its median miss was 18%. We found none at In or H, or in a film.", "series": "Quadrupole couplings: oxygen vacancies in amorphous InGaZnO₄", "cell": {"name": "cell 8, site 160", "atoms_with_no_defect": "In24 Ga24 Zn24 O96", "side_Å": 12.92, "film's_density_g/cm³": 5.84}, "charge": "0", "metals_about_the_vacant_site_in_the_perfect_film": "InZn3", "atoms_within_4_Å_of_the_defect_or_described_below,_by_their_numbers_in_this_cell,_xyz_in_Å": "the vacant site: 0.00 0.00 0.00; Zn 50: -1.51 0.03 0.56; Zn 58: 0.03 0.29 -1.73; In 9: 0.55 -1.68 0.79; Zn 53: 0.58 2.47 -0.05; O 103: -0.79 2.10 -1.29; O 164: 1.97 -0.02 -2.11; O 82: 2.70 -1.06 0.51; O 77: -1.86 -2.16 0.71; O 92: -1.72 1.02 2.27; O 105: 1.61 1.96 1.66; O 107: 0.41 -1.07 2.97; O 141: 1.26 -2.72 -1.13; O 159: -3.22 0.48 -0.10; Ga 42: 2.65 -1.52 -1.29; O 135: -1.03 0.09 -3.39; Ga 47: -0.75 0.21 3.59; Zn 60: -2.55 -2.49 -1.06; O 149: 2.26 2.82 -1.09; O 130: -1.35 -2.48 -2.57; Zn 54: 2.13 0.75 3.17", "about_this_form": ["In r²SCAN this form's highest filled level lies 0.3 to 0.7 eV under the conduction edge. "], "nuclei": [{"nucleus": "¹⁷O of atom 103", "is": "the most changed O within 4 Å", "neighbours_(and_how_many_O_each_metal_has)": "Zn at 1.89 Å (4 O), Zn at 2.03 Å (4 O), Zn at 2.04 Å (3 O), In at 2.45 Å (6 O)", "from_the_defect_Å": 2.59, "in_the_perfect_film": "Zn at 1.93 Å (5 O), Zn at 1.96 Å (4 O), Zn at 2.13 Å (4 O), In at 2.36 Å (6 O)", "moved_from_there_Å": 0.12, "in_the_perfect_film_in_r²SCAN": {"C_Q_MHz": 1.85, "η": 0.76}, "C_Q_MHz": {"r²SCAN": -2.15, "LAK": -1.94, "HSE06": -2.23}, "η": {"r²SCAN": 0.8, "LAK": 0.79, "HSE06": 0.79}}, {"nucleus": "¹¹⁵In of atom 9", "is": "a metal with a share of the trapped electrons", "neighbours": "O at 2.14, 2.25, 2.26, 2.29 and 2.46 Å; nearest metal Zn at 2.69 Å", "from_the_defect_Å": 1.94, "in_the_perfect_film": "O at 2.09, 2.10, 2.22, 2.22, 2.24 and 2.51 Å; nearest metal Ga at 2.96 Å", "moved_from_there_Å": 0.17, "s_electrons_gained_in_r²SCAN": 0.09, "in_the_perfect_film_in_r²SCAN": {"C_Q_MHz": -269, "η": 0.78}, "C_Q_MHz": {"r²SCAN": -220, "LAK": -231, "HSE06": -240}, "η": {"r²SCAN": 0.63, "LAK": 0.59, "HSE06": 0.6}}], "other_atoms_within_4_Å": {"columns": "the atom (and its neighbours), its distance from the defect in Å, C_Q in MHz in the perfect film in r²SCAN, the same here in r²SCAN, LAK and HSE06, and η here in r²SCAN", "rows": ["Zn 50 (3 O, was 4 O) 1.61 29.1 26.9 27.7 28.2 0.67", "Zn 58 (3 O, was 4 O) 1.76 30.4 22.2 22.0 22.0 0.41", "Zn 53 (4 O, was 5 O) 2.54 -24.5 -24.0 -24.3 -25.4 0.76", "O 164 (GaZn2) 2.89 5.23 5.49 5.12 5.63 0.47", "O 82 (In2Ga) 2.94 4.82 4.75 4.35 5.07 0.65", "O 77 (InGaZn2) 2.94 2.62 3.20 2.98 3.32 0.58", "O 92 (InGaZn) 3.03 4.51 4.76 4.38 4.99 0.43", "O 105 (InGaZn2) 3.03 3.22 3.20 3.03 3.31 0.15", "O 107 (In2Ga) 3.18 5.15 4.65 4.35 4.82 0.38", "O 141 (InGa2) 3.20 4.66 4.34 4.05 4.55 0.40", "O 159 (InZn2) 3.26 5.09 5.27 4.89 5.50 0.53", "Ga 42 (4 O) 3.32 11.9 9.6 9.5 10.1 0.86", "O 135 (Ga2Zn) 3.54 4.86 4.89 4.55 5.11 0.04", "Ga 47 (4 O) 3.67 13.4 12.8 12.6 13.2 0.25", "Zn 60 (4 O) 3.71 21.0 22.1 22.6 22.6 0.41", "O 149 (InZn3) 3.77 -2.48 -2.37 -2.30 -2.46 0.75", "O 130 (Ga2Zn) 3.81 5.13 5.02 4.84 5.12 0.13", "Zn 54 (4 O) 3.89 25.9 -24.8 -25.3 -25.6 0.91"]}, "run_times": ["r²SCAN ground state, with core levels and field gradients, in VASP, 2 runs (167 to 168 atoms): 492 to 593 s each on 16 vCPUs (AMD EPYC, Intel Xeon).", "LAK ground state, with core levels and field gradients, in VASP (167 atoms): 614 s on 16 vCPUs (Intel Xeon).", "HSE06 ground state, with core levels and field gradients, in VASP (167 atoms): 4,698 s on 16 vCPUs (AMD EPYC)."]}